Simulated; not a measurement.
{"formula": "PtSc6O12", "space_group": "R-3", "property": "relaxed structure and formation energy", "method": {"name": "r²SCAN", "program": "dft", "known_error": "On oxides and halides in our tests, it missed measured formation enthalpies by 0.07 eV per atom and volumes by 1% on average. Its competing phases and elements may have used one too. Put on one zero, their energies agreed within 0.13 meV per atom in nine of ten, but about one magnetic run in fifty ended in another state."}, "notes": ["A learned potential took the relaxation's first steps, and DFT finished it. No distortion of lower symmetry was looked for, except any that an order of spins or orbitals brings, so the crystal may be unstable against one.", "The values with spin–orbit coupling rest on a further run, with no atom moved and the spins started along c. All the others leave it out.", "The hull is built from a list of measured and predicted phases of these elements, in the same method. Most of those were relaxed by a learned potential and then loosely by DFT, which in a few left the potential's cell as it was.", "In our tests the cohesive energies of 22 transition metals missed by 0.4 eV per atom on average, and a compound carries its elements' errors in proportion.", "A label such as O1 counts that element's sites, in the structure's order.", "The formation energy is relative to fcc Pt, hcp Sc (ferromagnetic in r²SCAN, unlike the real metal; the moments lower that metal by about 40 meV per Sc atom) and O₂ molecules.", "Our list of phases has no other structure of this formula, so none was compared.", "Its two gaps alone don't show whether spin–orbit coupling has inverted the bands.", "Without a U, r²SCAN can turn an insulating oxide or halide with moments into a metal.", "r²SCAN can give a metal moments that are too large, or that the real one lacks, and can choose the wrong order."], "caution": "Some of these results are doubtful; see the notes after them.", "values": {"formation_energy_eV_per_atom": -3.089, "energy_above_hull_meV_per_atom": 73, "cohesive_energy_eV_per_atom": 6.45, "band_gap_eV": 0.0, "states_at_fermi_level_per_eV_per_atom": 0.18, "unenhanced_sommerfeld_coefficient_mJ_per_K2_per_mol_of_atoms": 0.43, "density_g_per_cm3": 5.06, "volume_Å3_per_atom": 11.34, "magnetic_order": "ferromagnetic", "kind_of_order_is_decided_in_this_method": true, "net_moment_μB_per_formula_unit": 2.0, "formation_energy_with_spin_orbit_eV_per_atom": -3.098, "band_gap_with_spin_orbit_eV": 0.08, "dimensions_of_bonding": 3, "is_polar": false, "nearest_neighbours_Å": {"Pt–O": 1.95, "Sc–O": 2.04}, "neighbours": {"Pt": "6 O at 1.95 Å [PtO₆ octahedron, angles 85 to 95°]", "Sc": "7 O (6 at 2.04 to 2.19 and 1 at 2.65 Å)", "O1": "1 Pt at 1.95 Å and 3 Sc (1 at 2.16, 1 at 2.19 and 1 at 2.65 Å)", "O2": "4 Sc (1 at 2.04, 2 at 2.10 and 1 at 2.16 Å)"}, "shortest_distances_of_other_pairs_Å": {"Sc–Sc": 3.26, "Pt–Sc": 3.46}, "lowest_mixture_of_other_formulas": [{"formula": "Sc2O3", "space_group": "Ia-3", "share_of_atoms": 0.658, "formation_energy_eV_per_atom": -3.857, "structure_is_from": "the Materials Project"}, {"formula": "Pt2Sc2O7", "space_group": "Fd-3m", "share_of_atoms": 0.289, "formation_energy_eV_per_atom": -2.151, "structure_is_from": "the Materials Project"}, {"formula": "O2", "space_group": "C2/m", "share_of_atoms": 0.053, "formation_energy_eV_per_atom": -0.028, "structure_is_from": "the Materials Project"}], "energy_above_that_mixture_meV_per_atom": 73}, "structure": {"cell": {"a": 9.249, "c": 8.728}, "sites": [["Pt", "3a", 0, 0, 0], ["Sc", "18f", 0.0341, 0.2491, 0.6408], ["O", "18f", 0.0268, 0.1909, 0.8818], ["O", "18f", 0.0256, 0.2174, 0.3954]], "relaxed_in": "r²SCAN", "before_relaxation": {"source": "a calculated one from the Alexandria database", "space_group": "R-3", "cell": {"a": 9.341, "c": 8.806}, "sites": [["Pt", "3a", 0, 0, 0], ["Sc", "18f", 0.0334, 0.2483, 0.6405], ["O", "18f", 0.0248, 0.1915, 0.8811], ["O", "18f", 0.0253, 0.2167, 0.3949]]}}, "notes_on_the_results": {"notes": ["The states at the Fermi level are averaged over about 0.1 eV. Its bands overlap so little that this average may be what gives it most of them, so they and the Sommerfeld coefficient are only rough.", "Through its 6 O, Pt shares edges with 6 Sc, and corners with 6 Sc. Through its 7 O, Sc shares edges with 1 Pt and 8 Sc, and corners with 1 Pt and 2 Sc.", "It has no gap, as the valence and conduction bands overlap, by at least 0.03 eV.", "The moments vanish in a run with spin–orbit coupling, so the magnetic order that is given may exist only without it."]}, "run_times": {"relaxation_and_ground_state": ["The learned potential PET-MAD, first guess at the structure, which DFT may not use (19 atoms): 19 s on 4 vCPUs (AMD EPYC).", "r²SCAN single point, 2 runs (19 atoms): 13 s (144 k-points, light settings) and 16 s (54 k-points, spin-polarised) on 4 vCPUs (AMD EPYC).", "r²SCAN single point, 12 runs (spin-polarised): from 8 s (19 atoms, 100 k-points, light settings) to 4.3 min (76 atoms, 128 k-points) on 16 vCPUs (AMD EPYC), summing to 9.9 min.", "r²SCAN relaxation, 4 runs (spin-polarised): from 20 s (19 atoms, 160 k-points, 6 steps) to 1.8 min (76 atoms, 24 k-points, 4 steps) on 16 vCPUs (AMD EPYC), summing to 4.8 min.", "r²SCAN single point with band energies, 4 runs (19 atoms, 8×8×8 k-mesh, spin-polarised): from 15 s (bands at 10 k-points) to 34 s (bands at 202 k-points) on 16 vCPUs (AMD EPYC), summing to 98 s.", "r²SCAN single point with density of states (19 atoms, 100 k-points, 800-point k-mesh for the density of states, spin-polarised): 14 s on 16 vCPUs (AMD EPYC).", "r²SCAN+SOC single point with density of states, 2 runs (19 atoms, 100 k-points, 800-point k-mesh for the density of states): 5.2 to 6.9 min each on 16 vCPUs (AMD EPYC).", "r²SCAN+SOC single point with density of states (19 atoms, 100 k-points, 800-point k-mesh for the density of states): 3.8 min on 32 vCPUs (AMD EPYC).", "r²SCAN+SOC single point with band energies, 2 runs (19 atoms, 100 k-points): 1.9 min (bands at 17 k-points) and 6.2 min (with a search for the band edges over many further k-points) on 16 vCPUs (AMD EPYC).", "Together these used 12 vCPU-hours."]}}